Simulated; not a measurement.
{"formula": "HfTi2Ni3PdAs4", "space_group": "Pm", "property": "plasma frequency and Fermi velocity", "method": {"name": "r²SCAN", "program": "The DFT code and BoltzTraP2 26.3.1", "known_error": "In our tests on 28 metals, its plasma frequencies missed the measured ones by 13% in the median and were mostly too high, most of all in the magnets Fe and FeSn, at 1.7 and 2.6 times the measured."}, "notes": ["BoltzTraP2 interpolated the bands from 893 irreducible k-points. The sums over the Fermi surface are at 300 K, without spin–orbit coupling. The plasma frequency is Drude's, unscreened. All electrons are taken to have one mean free path λ, which isn't calculated. Correlations that make electrons heavier are left out."], "caution": "Some of these results are doubtful; see the notes after them.", "values": {"plasma_frequency_eV": 0.92, "rms_fermi_velocity_1e5_m_per_s": 1.69, "resistivity_times_mean_free_path_1e-16_ohm_m2": 105, "lowest_plasma_frequency_eV": 0.67, "highest_plasma_frequency_eV": 1.11, "resistivity_times_mean_free_path_along_best_axis_1e-16_ohm_m2": 67.5, "resistivity_times_mean_free_path_along_worst_axis_1e-16_ohm_m2": 184}, "structure": {"cell": {"a": 6.325, "b": 3.744, "c": 7.161, "beta": 90.45}, "sites": [["Hf", "1a", 0, 0, 0], ["Ti", "1a", 0.4963, 0, 0.8598], ["Ti", "1b", 0.9304, 0.5, 0.379], ["Ni", "1a", 0.0793, 0, 0.6308], ["Ni", "1a", 0.6097, 0, 0.2467], ["Ni", "1b", 0.8335, 0.5, 0.7448], ["Pd", "1b", 0.3165, 0.5, 0.1266], ["As", "1a", 0.2219, 0, 0.3366], ["As", "1a", 0.7, 0, 0.5624], ["As", "1b", 0.2245, 0.5, 0.7763], ["As", "1b", 0.7072, 0.5, 0.0618]], "relaxed_in": "r²SCAN", "starting_structure": "a calculated one from the Open Quantum Materials Database"}, "ground_state": {"method": "r²SCAN", "program": "dft", "energy_above_hull_meV_per_atom": 27, "magnetic_order": "none"}, "notes_on_the_results": {"notes": ["The plasma frequency is 1.11 eV along b, 0.93 at 8° from [10−1] and 0.67 at 15° from [101], with a root mean square of 0.92. On their own k-mesh, these sums have 0.18 states per eV and atom at the Fermi level.", "The resistivity times λ is 67.5 × 10⁻¹⁶ Ω m² along b, 118 at 11° from [10−1] and 184 at 18° from [101], with a harmonic mean of 105.", "In this method it has few carriers, whose number rests on a slight overlap of the bands, so these figures are only rough."]}, "run_times": {"this_property": ["r²SCAN single point with band energies, 5 runs (11 atoms, 270 k-points): from 18 s (bands at 130 k-points) to 42 s (bands at 893 k-points) on 16 vCPUs (AMD EPYC), summing to 2.5 min.", "BoltzTraP2, band interpolation and Boltzmann transport, 3 runs (11 atoms, 4 bands): from 3 s (130 irreducible k-points) to 4 s (893 irreducible k-points) on 4 vCPUs (AMD EPYC), summing to 10 s.", "Together these used 40 vCPU-minutes."]}}